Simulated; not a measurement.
{"formula": "CoSeO3·H2O", "space_group": "P2_1/c", "property": "one free layer's structure and bands, and the energy to peel it off the crystal", "method": {"name": "r²SCAN+U+rVV10 (U = 2.3 eV on Co), with HSE06 for the gap that is marked so", "program": "dft", "known_error": "Layers with moments or a Hubbard U are all but untested against measurement, and in our tests of r²SCAN+rVV10 on others its exfoliation energies lay within the wide scatter of measurements for three crystals and 35% under the one measurement for a fourth, the gaps of 11 monolayers were on average a fifth narrower than tunnelling spectra give on a substrate (which itself narrows them), and the ionisation energies of three dichalcogenides were within 0.15 eV of the usual values on a substrate, so that with the narrow gaps their affinities came out 0.4 to 0.6 eV too large, while wide-gap BN's ionisation energy was 1.5 eV too small. Those tests were all without HSE06."}, "notes": ["The layer's gap and levels depend on the Hubbard U, and on the program: in our tests on three such layers, two programs' gaps differed by 0.03 to 0.5 eV.", "The layer's values leave out spin–orbit coupling.", "The free layer keeps the order of spins that it has within the crystal, and no other was tried.", "The shortest contact between the crystal's layers is H–Se.", "The layer was relaxed with about 14 Å of vacuum between its images, keeping its symmetry, and wasn't tested for distortions or unstable vibrations. Its cell is converged to about 0.3% by its stress, with any steps made between relaxations in fixed cells.", "The space group and the ground state are the bulk crystal's, as are the sizes of the errors in the later notes, though their warnings about the method hold for the layer too.", "The remaining notes are on the crystal's structure and ground state.", "In our tests on oxides, the gap in r²SCAN with a U missed measured ones by 0.5 eV on average, and was about as often too wide as too narrow.", "r²SCAN+U+rVV10 can choose the wrong magnetic order, or give one to a crystal that really has none."], "caution": "Some of these results are doubtful; see the notes after them.", "structure": {"free_layer": {"layer_group_in_its_standard_setting": "pm2_1n", "cell": {"a": 4.749, "b": 5.666, "gamma": 89.96}, "columns": ["element", "x", "y", "height_Å", "moment_within_its_sphere_μB"], "atoms": [["Co", 0.0254, 0.4999, -0.25, -2.61], ["Co", 0.5254, 0.0, 0.25, 2.61], ["H", 0.4485, 0.364, -1.68, 0.0], ["H", 0.4484, 0.6361, -1.679, 0.0], ["H", 0.9491, 0.8644, 1.678, 0.0], ["H", 0.9478, 0.1364, 1.681, 0.0], ["Se", 0.9418, 0.0, -1.94, 0.0], ["Se", 0.4418, 0.5001, 1.94, 0.0], ["O", 0.3239, 0.5, -1.778, -0.02], ["O", 0.2795, 0.9999, -1.504, 0.02], ["O", 0.7931, 0.2245, -0.992, -0.01], ["O", 0.7931, 0.7755, -0.992, -0.01], ["O", 0.293, 0.7246, 0.992, 0.01], ["O", 0.2931, 0.2756, 0.992, 0.01], ["O", 0.7795, 0.4999, 1.504, -0.02], ["O", 0.8239, 0.0, 1.777, 0.02]], "relaxed_in": "r²SCAN+U+rVV10 (U = 2.3 eV on Co)"}, "bulk_crystal": {"cell": {"a": 5.657, "b": 4.761, "c": 13.16, "beta": 103.16}, "sites": [["Co", "4e", 0.2383, 0.1829, 0.2315], ["H", "4e", 0.0255, 0.7093, 0.612], ["H", "4e", 0.3015, 0.7348, 0.1279], ["Se", "4e", 0.3317, 0.7316, 0.9016], ["O", "4e", 0.0676, 0.5859, 0.827], ["O", "4e", 0.1789, 0.6163, 0.6118], ["O", "4e", 0.309, 0.0708, 0.8696], ["O", "4e", 0.4836, 0.0865, 0.6747]], "relaxed_in": "r²SCAN+U+rVV10 (U = 2.3 eV on Co)", "starting_structure": "a calculated one from the Materials Project"}}, "values": {"exfoliation_energy_meV_per_Å2": 15.8, "exfoliation_energy_meV_per_atom": 27, "layer_band_gap_eV": 3.57, "layer_gap_is_direct": null, "layer_least_direct_gap_eV": 3.59, "layer_least_direct_gap_at": "Γ", "layer_band_gap_hse06_eV": 4.74, "layer_ionisation_energy_eV": 5.83, "layer_electron_affinity_eV": 2.27, "layer_magnetic_order": "antiferromagnetic", "layer_thickness_between_outermost_nuclei_Å": 3.88, "layer_strain_when_freed_percent": {"least": -0.2, "greatest": 0.2}, "layer_spacing_in_the_crystal_Å": 6.41, "shortest_contact_between_layers_Å": 3.02}, "ground_state": {"method": "r²SCAN+U+rVV10", "program": "dft", "energy_above_hull_meV_per_atom": 8, "magnetic_order": "antiferromagnetic"}, "notes_on_the_results": {"notes": ["The layer's gap comes out indirect, with its valence top at Γ and its conduction bottom at S, but by under 0.1 eV, too little for the method to settle.", "In HSE06, by the DFT code, at the same positions and without spin–orbit coupling, the layer's gap is 4.74 eV. The crystal's gap in HSE06 is 4.67 eV.", "Its electrons with a Hubbard U keep the orbitals that they fill in the crystal."]}, "run_times": {"this_property": ["r²SCAN+U+rVV10 single point, 8 runs (spin-polarised): from 11 s (16 atoms, 20 k-points, cell with vacuum) to 84 s (32 atoms, 60 k-points) on 16 vCPUs, summing to 5.5 min.", "r²SCAN+U+rVV10 relaxation in a fixed cell, 6 runs (spin-polarised): from 31 s (16 atoms, 20 k-points, cell with vacuum, 5 steps) to 78 s (32 atoms, 60 k-points, 7 steps) on 16 vCPUs, summing to 4.6 min.", "r²SCAN+U+rVV10 single point with band energies, 2 runs (16 atoms, 20 k-points, spin-polarised, cell with vacuum): 41 s (bands at 41 k-points) and 58 s (bands at 75 k-points) on 16 vCPUs (Intel Xeon).", "HSE06 single point with band energies, 2 runs (spin-polarised): 58 s (16 atoms, 12 k-points, bands at 3 k-points, cell with vacuum) and 4.9 min (32 atoms, 18 k-points, bands at 2 k-points) on 16 vCPUs.", "Together these used 4.7 vCPU-hours."]}}